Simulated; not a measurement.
{"formula": "TlBiTe2", "space_group": "R-3m", "property": "large polarons", "method": {"name": "r²SCAN+rVV10, by Fröhlich's model and Feynman's solution of it, from the band masses, the Born charges and the vibrations at Γ, with the response to a field in r²SCAN", "program": "dft", "known_error": "In our tests on six simple semiconductors and halides, the electrons' coupling lay within 20% of the value that follows from measurements in five (listed by Devreese, arXiv:cond-mat/0004497) and was half of it in CuCl (whose measured phonon we took from memory), and holes, edges of d or f bands and compounds of Pb, Bi or Po weren't tested."}, "notes": ["Spin–orbit coupling is left out. Where an edge is made of the levels of Tl or Bi or Te, other than s levels, it can change that carrier's mass severalfold, and the other values change with the mass.", "Masses are in electron masses, at the polar phonons' energy from each band edge, and α is the Fröhlich coupling. The model leaves out short-range forces, which can trap a carrier whatever its α.", "Here k is in the reciprocal vectors of the cell that is given.", "The remaining notes are on the crystal's structure and ground state.", "Without spin–orbit coupling, the gap in r²SCAN+rVV10 of a compound of Pb, Bi or Po can be far wider than the real one, as it is in PbTe and Bi₂Te₃.", "With spin–orbit coupling a gap in r²SCAN+rVV10 is usually too narrow, so it needn't be nearer the real one than the gap without."], "caution": "Some of these results are doubtful; see the notes after them.", "values": {"electron_frohlich_coupling": 0.36, "electron_polaron_binding_meV": 5.1, "electron_polaron_mass_m_e": 0.13, "hole_frohlich_coupling": null, "hole_polaron_binding_meV": null, "hole_polaron_mass_m_e": null, "mean_longitudinal_polar_phonon_meV": 14}, "structure": {"cell": {"a": 4.522, "c": 23.504}, "sites": [["Tl", "3a", 0, 0, 0], ["Bi", "3b", 0, 0, 0.5], ["Te", "6c", 0, 0, 0.242]], "relaxed_in": "r²SCAN+rVV10", "starting_structure": "a calculated one from the Materials Project"}, "ground_state": {"method": "r²SCAN+rVV10", "program": "dft", "energy_above_hull_meV_per_atom": 0, "magnetic_order": "none"}, "notes_on_the_results": {"notes": ["ε∞ is 23.26 and ε₀ is 95.3, and 1/ε∞ − 1/ε₀, as a mean over directions, is 0.0323. The longitudinal polar modes that screen most lie between 11 and 16 meV.", "Electrons, at Γ: the conductivity mass is 0.13, and α uses ⟨√m⟩² = 0.13. Summed over the polar modes, α is 0.36, and with a mean phonon of 14 meV the length √(ħ/2mω) is 45.6 Å. The polaron is bound by 5.1 meV, and its mass is 0.13.", "Holes, at Γ: the conductivity mass is 0.12, and α uses ⟨√m⟩² = 0.13. Summed over the polar modes, α is 0.36, and with a mean phonon of 14 meV the length √(ħ/2mω) is 45.8 Å. The polaron is bound by 5.1 meV, and its mass is 0.13. None of these numbers for the holes counts as a value, since in r²SCAN+rVV10 another valley at a point near k = (0.12, 0, 1.11), or a flat stretch of the band, lies within 0.05 eV of their edge, and the model leaves that out.", "With so narrow a calculated gap, ε∞ and a light band's mass can be far off, and the polarons' values with them.", "Spin–orbit coupling closes the gap in r²SCAN+rVV10, so these values, which leave it out, may be far off."]}, "run_times": {"this_property": ["r²SCAN+rVV10 finite-difference Γ-point phonons with their ground state (4 atoms, 256 k-points): 16 s on 16 vCPUs (AMD EPYC).", "r²SCAN DFPT permittivity and Born charges with their ground state (4 atoms, 256 k-points, further k-points of its own for the field's response): 40 s on 16 vCPUs (Intel Xeon).", "r²SCAN+rVV10 single point with band energies (4 atoms, 196 k-points, bands at 56 k-points): 10 s on 4 vCPUs (AMD EPYC).", "r²SCAN+rVV10 single point with band energies (4 atoms, 196 k-points, bands at 11 k-points): 5 s on 4 vCPUs (AMD EPYC).", "Together these used 16 vCPU-minutes."]}}